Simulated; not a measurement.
{"formula": "Na4MgNp3N8", "space_group": "R-3m", "property": "orbital make-up of the electronic states", "method": {"name": "r²SCAN, with Löwdin's projections of the states", "program": "our DFT code", "known_error": "In our tests on 61 crystals, our DFT code and VASP agreed within 0.05 eV on a centre and 1 point on a share nine times in ten, but another choice of orbitals often changes a share by 10 to 60% of itself, and typically moves a centre by 0.1 eV, or by 0.3 for an early metal's d and 0.7 for a metal's p."}, "notes": ["Our DFT code projects the states on free atoms' orbitals, made orthogonal by Löwdin's method, and our own script averages over energy, so counts and shares are approximate.", "A shell's centre is the mean energy of the middle 80% of its filled states, over all its element's atoms, and its marks are the means around their 10% and 90% points. Its count includes its share of the bonds, so a formally empty shell has one too.", "What a shell has below the lowest energy that is counted, as in the 2s bands of N, O and F, is left out, so its count can be short.", "Energies are from the valence-band top, and states are counted down to −12 eV. A shell may have gaps between its marks, so its centre is a mean and needn't be a level. Weight in a distant band can pull a mark far out, and the centre too.", "In reality the 5f states of Np are much changed by spin–orbit coupling and by correlation, which are left out, so their figures are only a rough guide.", "The shares of the highest filled and the lowest empty state are means over any states that are degenerate with them. Those within 0.3 eV can differ, since a flatter band nearby can outweigh that state.", "The rest of the states lies in shells that aren't named, such as most elements' outer s, or in no orbital, as between the atoms. Most metals' empty p shells aren't projected on, so their neighbours' counts and shares take in part of that weight.", "The d shell of Np is wide enough to take in part of the neighbours' states, so its weight in the filled states can be too high.", "The remaining notes are on the crystal's structure and ground state.", "A partly filled 5f shell has several states in r²SCAN, and a calculation can end in one that is up to 0.1 eV per atom above the lowest, with another gap and another ranking of the magnetic orders.", "The ground state's moments on neptunium are the spins alone, without the orbital moments that spin–orbit coupling brings. The real moments on neptunium, and their order, may be quite different, or they may vanish.", "r²SCAN puts the filled 5f levels of neptunium too high and the empty ones too low, so the real gap may be much wider than r²SCAN's.", "With spin–orbit coupling a gap in r²SCAN is usually too narrow, so it needn't be nearer the real one than the gap without.", "r²SCAN can choose the wrong magnetic order, or give one to a crystal that really has none."], "caution": "The crystal's structure or ground state is in some doubt; see the notes after the results.", "values": {"filled_shells": {"Np 6d": {"electrons_per_atom": 2.0, "centre_eV": -3.04, "lower_mark_eV": -5.8, "upper_mark_eV": -1.2}, "Np 5f": {"electrons_per_atom": 3.8, "centre_eV": -1.24, "lower_mark_eV": -2.9, "upper_mark_eV": -0.1}, "N 2p": {"electrons_per_atom": 3.9, "centre_eV": -2.13, "lower_mark_eV": -3.7, "upper_mark_eV": -0.7}}, "shares_within_0.3_eV_of_the_valence_band_top_percent": {"Np 5f": 88, "N 2p": 10, "Np 6d": 1, "the rest": 2}, "shares_within_0.3_eV_of_the_conduction_band_bottom_percent": {"Np 5f": 90, "N 2p": 5, "Np 6d": 3, "the rest": 3}, "shares_of_the_highest_filled_state_percent": {"Np 5f": 88, "N 2p": 11, "the rest": 1}, "shares_of_the_lowest_empty_state_percent": {"Np 5f": 94, "N 2p": 2, "the rest": 4}, "other_spins_edge_below_the_valence_band_top_eV": 0.1, "other_spins_edge_above_the_conduction_band_bottom_eV": 0.16, "top_and_bottom_have_opposite_spins": false}, "structure": {"cell": {"a": 6.779, "c": 16.707}, "sites": [["Na", "3a", 0, 0, 0], ["Na", "9e", 0.5, 0, 0], ["Mg", "3b", 0, 0, 0.5], ["Np", "9d", 0.5, 0, 0.5], ["N", "6c", 0, 0, 0.2304], ["N", "18h", 0.1543, 0.8457, 0.1055]], "relaxed_in": "r²SCAN", "starting_structure": "a calculated one from the Alexandria database"}, "ground_state": {"method": "r²SCAN", "program": "our DFT code", "energy_above_hull_meV_per_atom": 24, "magnetic_order": "ferrimagnetic", "kind_of_order_is_decided_in_this_method": false}, "notes_on_the_results": {"notes": ["The remaining notes are on the crystal's structure and ground state.", "The magnetic order is undecided, since the lowest states are too close to rank with confidence."]}, "run_times": {"this_property": ["Our DFT code, r²SCAN single point with density of states (16 atoms, 5×5×5 k-mesh, 10×10×10 k-mesh for the density of states, spin-polarised): 1.9 min on 16 vCPUs (Intel Xeon)."]}}